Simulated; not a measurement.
{"film": "Cu", "face": "Cu(111)", "precursor": "Cu(acac)2", "co_reactants": ["chd"], "abbreviations": {"Hacac": "acetylacetone (enol), C5H8O2", "acac": "acetylacetonate, C5H7O2", "chd": "1,3-cyclohexadiene, C6H8", "C6H6": "benzene, C6H6"}, "about": "A calculated cycle of thermal atomic layer deposition (ALD), in growth on one face of the film itself, so it says nothing of nucleation on another material. Its values are calculated, and use a measurement only where they say so. The precursor and the process may never have been tried, and volatility wasn't calculated. * marks an adsorbed species, (g) a gas and (s) a solid. Formulas show which atoms are joined, and no multiple bonds.", "caveat": "In rev-vdW-DF2's tests of this slab with Cl, CO and an adatom, a finer k-mesh than the energies' moved an energy of adsorption by up to 0.02 eV (1.4%), a wider cell (where the site was the same) by 0.03 eV (2.2%), and more held layers by 0.04 eV (3.0%), where the percentages are of those energies' mean size.", "series": ["Thermal ALD on Cu(111) with chd, in which the metal's precursor changes", "Thermal ALD on Cu(111) from Cu(acac)2, in which the co-reactant changes", "Thermal ALD from Cu(acac)2 and chd, in which the film or its face changes"], "conditions": "Cu(acac)2 at 10 Pa for 2 s, then chd at 100 Pa for 10 s, each followed by 5 s in vacuum.", "method": {"slab": "The slab was cut from the crystal at rev-vdW-DF2's lattice (a = 3.608 Å), and is 6.2 Å thick, with its lowest 50% of atoms held.", "dft": "Plane-wave PAW DFT in our DFT code. Each adsorbed fragment and each step was calculated alone on a slab about 11 to 14 Å wide. Learned potentials proposed poses and paths, and rev-vdW-DF2 gave the structures and the adsorbates' harmonic vibrations. r²SCAN+rVV10, optB88-vdW and RPBE are single points on those. optB88-vdW is close kin to rev-vdW-DF2, so their agreement shows little. RPBE has no dispersion, and can leave a molecule unbound on those structures, which acts as a false barrier to its landing, so its kinetics means little for bulky precursors.", "network": "The steps were listed by rule: the loss of each ligand, the scissions of small fragments, chosen transfers of H and of ligands, and the ways to volatile products. A step outside that list may be faster. A metal complex or silane that any of our cycles doses is taken only in the pose in which it lands, even where a step makes it on the face. Some have a form that is lower by 0.2 to about 2 eV, so such a step can be far too slow. A larger ligand breaks down only by the one or two routes that a rough search with the learned potential PET-MAD found easiest, and takes H in one order. That choice matters: for one Ru precursor, adding other cycles' carbon fragments cut the growth 7 to 600 times, and the precursor's own deposition thousands of times.", "rates": "Harmonic transition-state theory, on the adsorbates' own modes less a saddle's lowest, with those under 50 cm⁻¹ raised to that, and ideal gases with their full entropy. There's no tunnelling, and equivalent paths count once. Diffusion and a molecule's landing in its adsorbed state are assumed to have no barrier. An atom joins or leaves a solid, with no barrier, as a bare adatom. On a flat face a lone one usually lies well above the solid, so the last ligand may leave more easily at a real step or island. A metal atom can also do so with one of the face's O, as at a kink, and in a further run with one halogen. Either can give etching, which may or may not be real. Where DFT's layers of a compound film's own elements, or of Al or Zn, gather into islands, atoms also pass straight between those and the solids, which can speed etching as well as growth, though a step's values are a lone adatom's. Other atoms first have to leave theirs.", "simulation": "Our own mean-field rate equations, with 15 sites a nm² and nothing fitted to measurements, ran from the clean face for up to 100 cycles. Residues can go on building up for thousands, so even a growth that isn't marked as still changing may later fall, or stop. By-products never return, one with a metal, Si or B but no C or H leaves no faster than its vapour pressure in that functional allows (where it isn't also a reactant, and the calculated solids and 100 Pa of O2 can make it up; RPBE's is often many powers of ten above the others', and can give false etching), and the face keeps its structure. In a cycle, residues stay on top and block the face, and a solid that their chemical potentials favour is only noted. The precursor was also run by itself, on the steps that all its cycles on this face share, and once more with its metal's carbides, nitrides, oxides and phosphides free to grow and one atomic layer of the film within reach. Any carbon of its own can also become graphite, with no barrier, in a third such run, and in no other. In those three its own O, and its N except on a nitride, are crowded as its other fragments are. No other solid has a surface of its own, so the model can miss the growth of an oxide that ends a real window. The cycles ended sooner only where they repeated exactly, or were very slow to integrate. Any others are marked as still changing if their deposit varied by over 5% plus 0.005 atoms a nm² in the last 30, unless they swing. A swing's mean can depend on the time steps. Bare foreign adatoms that are under 1e-20 a site name no solid, unless the face also holds islands of them, or bare carbon chains.", "crowding": "A fragment's binding weakens as in DFT's layers of it, or of one with the same two or more atoms other than H, and steeply beyond the densest, which a small cell can make too sharp for a large ligand. Any other, and NH3, is raised by the layer's spreading pressure times its van der Waals footprint, and if it's volatile by at most its binding. Any attraction in DFT's layers is left out, unless single atoms gather into islands. A gas with a calculated vapour pressure counts as volatile above 1e-4 Pa, a sharp switch that can itself start or stop the growth. Only this cycle's own layers lend their curves, so another cycle on this face may crowd the same fragment differently. A molecule that may lie on top of the layer takes almost no room, so one that evaporates slowly can pile up past a layer. A metal complex's saddle is raised as its reactants are, and any other by the mean of its two sides. There are no hydrogen bonds between unlike species, so NH3 and H2O are hindered too much. In 5678 of our rev-vdW-DF2 calculations of a fragment or a saddle in a layer of another, made after this rule was chosen, the mean rise was 0.52 eV, and 0.80 eV by this rule, whose mean error was 0.50 eV (77% of the rises' mean size). 40% of those layers were of O, CO, Cl or F, and 75% on pure metals. A full layer can jam, since a step's products need their whole size in it, which can give a false lack of growth. Growth can be very sensitive to those sizes: making one residue 7% smaller cut one cycle's a hundredfold, and giving fragments that differ only in H their own sizes, in place of one, moved some onsets by over 200 K, in several functionals alike. The model also assumes that H crowds only H, that bare metal atoms crowd only each other, that a co-reactant's own O, N, halogen, Si, B, Al or Zn species crowd only each other (but for O beside a halide or oxide precursor), and that all the rest crowd each other. In DFT's layers those groups do crowd each other. The assumption stands in for a real layer's defects and for reactions on top of it, so the groups' amounts can add up to more than a real face holds. One further run has a single group. Where a layer was calculated in two cells, and its lone fragment binds more strongly in the wider one than in the narrower, that gain is left out, as is any smaller repulsion."}, "checks_against_measurements": ["This model missed our pass mark against published processes (70% of each outcome right, and temperatures within 50 K, better than guessing their median and 75% in order). So did an earlier version, whose cases guided its changes. It ran at its own doses, on flat faces, and is fitted to no case, but wasn't built blind to any. Growth counted, self-limited or not, at any temperature that the paper tried, unless one foreign solid stayed favoured. The figures are rev-vdW-DF2's. Its new cases are too few for a pass. Of 6 processes that grew the metal, it grew it in 3, but all of those are just old cases with one more dose. In 6 that grew an oxide or a nitride, it grew no metal, but nothing else either. For 7 precursors, its temperatures of decomposition were a mean 219 K from the published ones (42% of the absolute temperature; +162 K with its sign), or 120 K (23%; +40 K) if their carbon can become graphite, against 85 K for guessing their median. Many of the published ones are only upper bounds, and one is disputed. On the old cases, which are no test of the changes, it grew the metal in 19 of the 24 that did (RPBE in 4, and rev-vdW-DF2 in 2 if every adsorbate crowds every other), and wrongly in 3 of the 11 that didn't. It was off by 78 K (16%; +58 K) in 18 lowest reported temperatures of growth, against 47 K for guessing, and by 267 K (50%; +255 K) in 8 of decomposition, or 126 K (24%; +37 K) with graphite, against 86 K. Temperatures outside 50 to 650 °C count as those ends, and without graphite 9 of the 15 precursors didn't decompose below 650 °C. Most of the processes that grew the metal burn the ligands of Ru, Rh or Ir, and none confirms the model's growth from a chloride, or of a silicide or an aluminide.", "The model also missed our pass mark on published processes for Co, Cu, Ni, Pt, W and four nitrides, with no silicide or aluminide among them. They were listed beforehand, but the model was then changed after runs on closely related cycles, and a few weren't calculated. In rev-vdW-DF2 it grew the metal in 13 of 15 that did (7 if every adsorbate crowds every other, and 4 in RPBE), though two of those were only a Cu precursor's own decomposition. The count stayed at 13 until more of nitrogen's steps were added, which made it 14, but that came after these results had been seen, so the gain is no test. It grew the metal in just 2 of 12 more that had been set aside as poorer tests. It grew a conducting nitride in 2 of 10 that did, and only from 450 °C. Of 28 that gave an oxide, another nitride or nothing, it wrongly grew the conductor in 11 (4 with that crowding), and nothing in 14. With O₂ or O₃ as the only co-reactant, all 12 processes of Co, Cu, Ni and W really gave oxides, but it gave the metal in 7. It was off by a mean 122 K (23% of the absolute temperature; +89 K with its sign) in 11 lowest reported temperatures of growth, most of all on the nitrides, against 79 K for guessing their median. In 11 temperatures of decomposition, many only bounds and none on Cu or Ni, it was off by 264 K (51%; +264 K), or 135 K (26%; +84 K) with graphite, against 66 K. Those figures count as 650 °C the 2 that didn't grow below that, and the 7 that didn't decompose (1 with graphite).", "Against the tabulated enthalpies of 26 whole reactions of 12 precursors (halides, carbonyls and RuO₄), for each molecule of precursor, the mean absolute error was 1.57 eV (47% of the mean size) in rev-vdW-DF2, 1.59 (47%) in r²SCAN+rVV10, 1.94 (57%) in optB88-vdW and 1.76 (52%) in RPBE. Every one was too far uphill in every method, so the methods' spread doesn't show this error. VASP repeated three of them in all but RPBE, and was a further 0.05 to 0.36 eV uphill (2% to 13% of the error). In rev-vdW-DF2, 93 differences between them of over 0.3 eV (5.1 on average) were 15% off, and 95% had the right sign. So rev-vdW-DF2 missed our pass mark (0.5 eV and 15%). For 3 that burn two precursors' ligands, the mean absolute error was 5.53 eV (8.9% of the mean size) in rev-vdW-DF2, 4.46 (7.1%) in r²SCAN+rVV10, 5.67 (9.1%) in optB88-vdW and 4.88 (7.8%) in RPBE. So rev-vdW-DF2 missed our pass mark (the same).", "Against 15 barriers of small molecules on Ru, Rh, Ir and NiAl, derived from measurements (three are those of functionals that match molecular beams, one of them RPBE), the mean absolute error was 0.41 eV (46% of the mean size) in rev-vdW-DF2, 0.50 (55%) in r²SCAN+rVV10, 0.35 (39%) in optB88-vdW and 0.16 (18%) in RPBE. On average rev-vdW-DF2 put the 7 from the gas 0.56 eV (77%) too low, the 5 splittings on the surface 0.29 eV (31%) too low and the 3 recombinations 0.28 eV (22%) too high. In rev-vdW-DF2, 29 differences between them of over 0.2 eV (0.87 on average) were 58% off, and 86% had the right sign. So rev-vdW-DF2 missed our pass mark (0.2 eV and 25%, with differences under 50% off and 85% right in sign). RPBE met it. Trends between faces are barely tested. No measured case had a halogen, a precursor or a large ligand, or was on Mo or a silicide.", "Against 9 binding energies of H, O and small molecules on Ru, Rh and Ir, derived from measurements, the mean absolute error was 0.33 eV (29% of the mean size) in rev-vdW-DF2, 0.49 (43%) in r²SCAN+rVV10, 0.33 (29%) in optB88-vdW and 0.29 (25%) in RPBE. In rev-vdW-DF2, all of them were too strong. RPBE's error is mostly that of NH₃ and two alkanes, which it binds too weakly or not at all. In rev-vdW-DF2, 7 differences between them of over 0.2 eV (0.61 on average) were 25% off, and 100% had the right sign. So rev-vdW-DF2 missed our pass mark (0.2 eV and 25%, with differences under 50% off and 85% right in sign). Trends between faces are barely tested. No measured case had a halogen, a precursor or a large ligand, or was on Mo or a compound."], "this_network": {"fragments": 76, "steps": {"with a saddle": 105, "with an estimated top": 1}, "layers": 11}, "how_steps_are_given": "Each functional's list is the reaction energy and the barrier (electronic, in eV), and log10 of the rate constant per second at 200, 300 and 400 °C. All are for the bare face, and count from reactants that lie apart, so crowding changes them. A rate is the constant times each reactant's coverage, and a landing's is for one site at its dose's pressure. The bonds and the prefactor are rev-vdW-DF2's, and the prefactor goes with the electronic barrier at 300 °C. The lists of fastest steps rank only scissions, chosen transfers and desorption, and not additions or most other reverse steps, which may be faster.", "cycle": {"simulation": "rev-vdW-DF2's at 175 °C", "outcome": "self-limited growth", "its last cycle's balance for each Cu atom, to two figures, without traces but with side reactions, which an endless supply of gas can make huge": "Cu(acac)2(g) + 6400 chd(g) → Cu(s) + 1.2 Hacac(g) + 900 cyclo[CH2CH2CH2CH2CHCH](g) + 5600 C6H6(g) + 0.8 CH3C(CH2)OH(g) + 0.8 CH2CO(g) + 4700 H2(g)", "route": "One closed route along that cycle's net flows, for one unit of Cu. Others run beside it, so its net reaction needn't be the balance.", "net": {"reaction": "Cu(acac)2(g) + chd(g) → Cu(s) + Hacac(g) + C6H6(g) + CH3C(CH2)OH(g) + CH2CO(g)", "electronic energy, and free energy at 200, 300 and 400 °C with each gas at 1 bar, in eV": {"rev-vdW-DF2": [0.45, -1.26, -1.58, -1.89], "r²SCAN+rVV10": [0.83, -0.88, -1.2, -1.51], "optB88-vdW": [0.57, -1.14, -1.45, -1.77], "RPBE": [0.11, -1.6, -1.92, -2.23]}, "agreement": "The functionals agree on the sign at 300 °C, where they differ by up to 0.72 eV, or 47% of its mean size.", "by_other_methods": {"about": "Enthalpy at 298 K, partly from measurement. The gases and the solid's free atoms are in each method, in Gaussians, with rev-vdW-DF2's vibrations. The atoms condense by their elements' measured enthalpies of sublimation (CRC Handbook, 2000), and a compound forms from its elements in rev-vdW-DF2. It has no spin–orbit coupling, whose lowering of a heavy atom would put deposition further downhill. No rate or simulation uses it. Against the tabulated enthalpies of 12 reductions of gaseous halides and oxides by H₂, the mean absolute error was 0.46 eV (20% of the mean size) in ωB97M-V, 0.55 (23%) in ωB97M(2) and 0.35 (15%) in CCSD(T). So ωB97M-V missed our pass mark (0.5 eV and 15%). On the 26 reactions by which the slabs' methods were checked, the mean absolute error was 0.72 eV (21% of the mean size) in ωB97M-V, 0.85 (25%) in ωB97M(2) and 0.32 (9.4%) in CCSD(T). On the 3 that burn ligands, the mean absolute error was 1.68 eV (2.7% of the mean size) in ωB97M-V, 1.68 (2.7%) in ωB97M(2) and 0.32 (2.1%) in CCSD(T) (on the 1 that gave a value). No scored case had Rh or Ir.", "enthalpy_at_25_°C_eV": {"ωB97M-V": 0.59, "ωB97M(2)": 0.54}}}, "doses": [{"dose": "Cu(acac)2", "sum": "Cu(acac)2(g) → Cu(s) + Hacac(g) + CH3C(CH)O* + CH2CO(g)", "steps": [{"step": "Cu(acac)2(g) → Cu(acac)2*", "rev-vdW-DF2": [-1.55, 0.0, 3.7, 3.7, 3.6], "r²SCAN+rVV10": [-2.0, 0.0, 3.7, 3.7, 3.6], "optB88-vdW": [-1.8, 0.0, 3.7, 3.7, 3.6], "RPBE": [0.94, 0.94, -11.4, -9.6, -8.2]}, {"step": "Cu(acac)2* → Cu(acac)* + acac*", "rev-vdW-DF2": [-0.04, 0.1, 11.4, 11.6, 11.7], "r²SCAN+rVV10": [-0.05, 0.1, 11.4, 11.6, 11.8], "optB88-vdW": [0.02, 0.11, 11.3, 11.5, 11.7], "RPBE": [-0.54, 0.0, 13.0, 13.1, 13.1], "bonds_at_the_saddle": "Cu–O 2.41 Å", "log10_prefactor": 12.5}, {"step": "Cu(acac)* → Cu* + acac*", "rev-vdW-DF2": [0.57, 0.67, 5.7, 7.0, 7.8], "r²SCAN+rVV10": [0.52, 0.65, 5.9, 7.1, 7.9], "optB88-vdW": [0.53, 0.62, 6.3, 7.4, 8.2], "RPBE": [0.96, 1.08, 1.3, 3.3, 4.7], "bonds_at_the_saddle": "Cu–O 2.54 Å", "log10_prefactor": 12.8}, {"step": "acac* → CH3C(O)CHC(CH2)O* + H*", "rev-vdW-DF2": [0.44, 1.16, 1.4, 3.2, 4.5], "r²SCAN+rVV10": [0.18, 1.05, 2.5, 4.1, 5.3], "optB88-vdW": [0.57, 1.29, -0.1, 2.0, 3.5], "RPBE": [0.95, 1.57, -3.0, -0.4, 1.4], "bonds_at_the_saddle": "C–H 1.68 Å", "log10_prefactor": 13.4}, {"step": "CH3C(O)CHC(CH2)O* → CH3C(CH)O* + CH2CO*", "rev-vdW-DF2": [1.32, 1.32, 0.9, 3.3, 5.0], "r²SCAN+rVV10": [1.51, 1.53, -1.4, 1.4, 3.3], "optB88-vdW": [1.31, 1.31, 1.2, 3.5, 5.2], "RPBE": [0.72, 0.98, 4.5, 6.2, 7.5], "bonds_at_the_saddle": "C–C 2.54 Å", "log10_prefactor": 14.9}, {"step": "acac* + H* → Hacac*", "rev-vdW-DF2": [-0.1, 0.94, 4.2, 5.8, 7.0], "r²SCAN+rVV10": [0.28, 1.18, 1.6, 3.7, 5.2], "optB88-vdW": [-0.1, 0.99, 3.6, 5.4, 6.6], "RPBE": [-0.41, 1.01, 3.3, 5.1, 6.4], "bonds_at_the_saddle": "O–H 1.42 Å", "log10_prefactor": 14.1}, {"step": "Hacac* → Hacac(g)", "rev-vdW-DF2": [0.58, 0.58, 10.8, 11.7, 12.3], "r²SCAN+rVV10": [0.81, 0.81, 8.3, 9.7, 10.6], "optB88-vdW": [0.73, 0.73, 9.2, 10.4, 11.2], "RPBE": [-0.42, 0.0, 13.0, 13.1, 13.1], "log10_prefactor": 16.8}, {"step": "CH2CO* → CH2CO(g)", "rev-vdW-DF2": [0.39, 0.39, 12.1, 12.6, 13.0], "r²SCAN+rVV10": [0.55, 0.55, 10.4, 11.2, 11.8], "optB88-vdW": [0.42, 0.42, 11.7, 12.3, 12.7], "RPBE": [-0.16, 0.0, 13.0, 13.1, 13.1], "log10_prefactor": 16.0}, {"step": "Cu* → Cu(s)", "reaction_energy_eV": {"rev-vdW-DF2": -0.81, "r²SCAN+rVV10": -0.97, "optB88-vdW": -0.76, "RPBE": -0.7}}]}, {"dose": "chd", "sum": "chd(g) + CH3C(CH)O* → C6H6(g) + CH3C(CH2)OH(g)", "steps": [{"step": "chd(g) → chd*", "rev-vdW-DF2": [-0.69, 0.0, 5.0, 4.9, 4.9], "r²SCAN+rVV10": [-1.0, 0.0, 5.0, 4.9, 4.9], "optB88-vdW": [-0.75, 0.0, 5.0, 4.9, 4.9], "RPBE": [0.54, 0.54, -4.6, -3.4, -2.5]}, {"step": "chd* → cyclo[CH2CHCHCHCHCH]* + H*", "rev-vdW-DF2": [0.03, 0.7, 6.5, 7.5, 8.3], "r²SCAN+rVV10": [-0.22, 0.54, 8.2, 8.9, 9.4], "optB88-vdW": [0.16, 0.84, 4.9, 6.2, 7.2], "RPBE": [0.4, 1.06, 2.6, 4.3, 5.5], "bonds_at_the_saddle": "C–H 1.58 Å", "log10_prefactor": 13.7}, {"step": "cyclo[CH2CHCHCHCHCH]* → C6H6* + H*", "rev-vdW-DF2": [-0.51, 0.6, 9.1, 10.0, 10.7], "r²SCAN+rVV10": [-0.45, 0.74, 7.6, 8.8, 9.7], "optB88-vdW": [-0.63, 0.54, 9.8, 10.6, 11.2], "RPBE": [-0.89, 0.38, 11.4, 12.0, 12.3], "bonds_at_the_saddle": "C–H 1.39 Å", "log10_prefactor": 15.3}, {"step": "C6H6* → C6H6(g)", "rev-vdW-DF2": [0.57, 0.57, 9.5, 10.4, 11.0], "r²SCAN+rVV10": [0.81, 0.81, 6.9, 8.3, 9.2], "optB88-vdW": [0.68, 0.68, 8.4, 9.4, 10.2], "RPBE": [-0.47, 0.0, 13.0, 13.1, 13.1], "log10_prefactor": 15.4}, {"step": "CH3C(CH)O* + H* → CH3C(CH)OH*", "rev-vdW-DF2": [0.12, 0.92, 4.2, 5.8, 7.0], "r²SCAN+rVV10": [0.33, 1.09, 2.3, 4.2, 5.6], "optB88-vdW": [0.12, 0.95, 3.8, 5.5, 6.7], "RPBE": [-0.05, 0.89, 4.4, 6.0, 7.2], "bonds_at_the_saddle": "O–H 1.50 Å", "log10_prefactor": 13.9}, {"step": "CH3C(CH)OH* + H* → CH3C(CH2)OH*", "rev-vdW-DF2": [-0.48, 0.81, 4.7, 6.2, 7.2], "r²SCAN+rVV10": [-0.31, 0.94, 3.3, 5.1, 6.3], "optB88-vdW": [-0.59, 0.83, 4.5, 6.0, 7.1], "RPBE": [-0.52, 0.81, 4.7, 6.2, 7.2], "bonds_at_the_saddle": "C–H 1.66 Å", "log10_prefactor": 13.3}, {"step": "CH3C(CH2)OH* → CH3C(CH2)OH(g)", "rev-vdW-DF2": [0.61, 0.61, 10.3, 11.3, 11.9], "r²SCAN+rVV10": [0.83, 0.83, 8.0, 9.4, 10.3], "optB88-vdW": [0.67, 0.67, 9.7, 10.8, 11.5], "RPBE": [-0.22, 0.0, 13.0, 13.1, 13.1], "log10_prefactor": 16.7}]}]}, "competing_reactions": {"fastest_steps_of_each_reactant_and_ligand": {"Cu(acac)2*": [{"step": "Cu(acac)2* → Cu(acac)* + acac*", "values": "as above"}, {"step": "Cu(acac)2* + H* → Cu(acac)* + Hacac*", "note": "Its top is the highest of several saddles.", "rev-vdW-DF2": [-0.14, 0.66, 5.8, 7.0, 7.9], "r²SCAN+rVV10": [0.23, 0.85, 3.8, 5.3, 6.4], "optB88-vdW": [-0.08, 0.69, 5.5, 6.7, 7.6], "RPBE": [-0.96, 0.73, 5.1, 6.4, 7.4], "bonds_at_the_saddle": "Cu–O 2.03 Å, O–H 1.48 Å", "log10_prefactor": 12.8}, {"step": "Cu(acac)2* → Cu(acac)2(g)", "rev-vdW-DF2": [1.55, 1.55, 1.6, 4.4, 6.4], "r²SCAN+rVV10": [2.0, 2.0, -3.2, 0.4, 2.9], "optB88-vdW": [1.8, 1.8, -1.0, 2.2, 4.5], "RPBE": [-0.94, 0.0, 13.0, 13.1, 13.1], "log10_prefactor": 18.0}], "chd*": [{"step": "chd* → chd(g)", "rev-vdW-DF2": [0.69, 0.69, 9.4, 10.6, 11.4], "r²SCAN+rVV10": [1.0, 1.0, 6.2, 7.9, 9.1], "optB88-vdW": [0.75, 0.75, 8.8, 10.1, 10.9], "RPBE": [-0.54, 0.0, 13.0, 13.1, 13.1], "log10_prefactor": 16.7}, {"step": "chd* → cyclo[CH2CHCHCHCHCH]* + H*", "values": "as above"}], "acac*": [{"step": "acac* → CH3C(O)CHC(CH2)O* + H*", "values": "as above"}, {"step": "acac* → CH3C(CH)O* + CH3CO*", "rev-vdW-DF2": [1.1, 1.28, -0.8, 1.4, 3.1], "r²SCAN+rVV10": [1.03, 1.26, -0.6, 1.6, 3.2], "optB88-vdW": [1.2, 1.38, -1.9, 0.6, 2.3], "RPBE": [1.09, 1.5, -3.2, -0.5, 1.4], "bonds_at_the_saddle": "C–C 2.19 Å", "log10_prefactor": 12.7}]}, "the_precursor_alone": {"about": "One dose and purge of the precursor on the clean face at 400 °C, in rev-vdW-DF2's simulation.", "gases_given_off_less_taken_up_per_nm2": {"CH2CO(g)": 6.4, "Cu(acac)2(g)": -5.8, "Hacac(g)": 5.2, "H2O(g)": 2.4, "CH3CCH(g)": 2.2, "H2(g)": 0.94, "CO(g)": 0.016}, "left_on_each_nm2": {"CH3C(C)O*": 2.9, "CH2CC*": 1.2, "O*": 1.1, "CH3CC*": 0.085, "CH3C(CH)O*": 0.054}, "one_of_its_routes": "Cu(acac)2(g) → Cu(s) + 4/3 Hacac(g) + 2/3 CH3C(C)O* + 2/3 CH2CO(g)", "steps": [{"step": "Cu(acac)2(g) → Cu(acac)2*", "values": "as above"}, {"step": "Cu(acac)2* → Cu(acac)* + acac*", "values": "as above"}, {"step": "Cu(acac)* → Cu* + acac*", "values": "as above"}, {"step": "acac* → CH3C(O)CHC(CH2)O* + H*", "times": "2/3", "values": "as above"}, {"step": "CH3C(O)CHC(CH2)O* → CH3C(CH)O* + CH2CO*", "times": "2/3", "values": "as above"}, {"step": "CH3C(CH)O* → CH3C(C)O* + H*", "times": "2/3", "rev-vdW-DF2": [0.83, 1.45, -0.7, 1.8, 3.5], "r²SCAN+rVV10": [0.8, 1.48, -1.0, 1.5, 3.3], "optB88-vdW": [0.87, 1.5, -1.2, 1.3, 3.1], "RPBE": [0.86, 1.53, -1.5, 1.1, 2.9], "bonds_at_the_saddle": "C–H 1.86 Å", "log10_prefactor": 14.5}, {"step": "acac* + H* → Hacac*", "times": "4/3", "values": "as above"}, {"step": "Hacac* → Hacac(g)", "times": "4/3", "values": "as above"}, {"step": "CH2CO* → CH2CO(g)", "times": "2/3", "values": "as above"}, {"step": "Cu* → Cu(s)", "values": "as above"}]}, "by_thermodynamics": {"about": "Each reactant's most favourable overall reaction by itself or with the film, whatever its rate, among the calculated solids and this network's gases, by rev-vdW-DF2's free energy at 300 °C.", "Cu(acac)2": {"reaction": "Cu(acac)2(g) → Cu(s) + 9/2 C(s) + 2 CO2(g) + 7/2 CH4(g)", "electronic energy, and free energy at 200, 300 and 400 °C with each gas at 1 bar, in eV": {"rev-vdW-DF2": [-3.47, -6.43, -6.98, -7.52], "r²SCAN+rVV10": [-3.21, -6.17, -6.73, -7.27], "optB88-vdW": [-3.44, -6.4, -6.96, -7.5], "RPBE": [-3.61, -6.57, -7.13, -7.67]}, "agreement": "The functionals agree on the sign at 300 °C, where they differ by up to 0.40 eV, or 6% of its mean size."}, "chd": {"reaction": "chd(g) → 4 C(s) + 2 CH4(g)", "electronic energy, and free energy at 200, 300 and 400 °C with each gas at 1 bar, in eV": {"rev-vdW-DF2": [-2.61, -3.19, -3.29, -3.38], "r²SCAN+rVV10": [-2.76, -3.33, -3.44, -3.53], "optB88-vdW": [-2.65, -3.22, -3.32, -3.42], "RPBE": [-2.14, -2.71, -2.81, -2.91]}, "agreement": "The functionals agree on the sign at 300 °C, where they differ by up to 0.63 eV, or 20% of its mean size."}}, "decomposition_in_the_gas": {"method": "Single points in Gaussian bases in our DFT code, on PBE0-D3(BJ) structures, for the single steps that a search with the learned potential OrbMol-v2 found likeliest. Saddles have transition-state theory's rates, and bonds that break without one a ceiling, from rejoining at every collision. The rates are for 10 Pa of the vapour in 100 Pa of N2, and are forward ones alone, so less is lost where the products rejoin. Surfaces, chains and routes of several steps aren't counted, and can be far faster. Against 5 measured rates of silanes' and aluminium alkyls' eliminations at high pressure, the rates were off by a mean factor of 18.1 in ωB97M-V, 19.8 in PBE0-D3(BJ) and 86.0 in r²SCAN-D4. As free-energy barriers, in ωB97M-V, 8 differences between them of over 0.2 eV (0.68 on average) were 29% off, and 100% had the right sign. So ωB97M-V missed our pass mark (tenfold, with differences under 50% off and 85% right in sign). No transition metal's rate was checked, nor the slowing at low pressure. These rates aren't in the simulation.", "Cu(acac)2": {"fastest_at_400_°C": "Cu(acac)2 → Cu(acac) + acac", "log10 of a ceiling on the calculated channels' forward rate per second at 200, 300 and 400 °C": {"ωB97M-V": [-11.2, -6.0, -2.1], "PBE0-D3(BJ)": [-11.6, -6.8, -3.0], "r²SCAN-D4": [-8.2, -4.2, -1.4], "ωB97M(2)": [-9.2, -4.1, -0.4]}}, "chd": {"fastest_at_400_°C": "chd → cyclo[CH2CHCHCHCHCH] + H", "doubts": ["A molecule with a ring or a multiple bond often falls apart fastest by a shift of hydrogen, a retro-ene step or its ring's opening, which the total lacks."], "log10 of a ceiling on the calculated channels' forward rate per second at 200, 300 and 400 °C": {"ωB97M-V": [-17.9, -11.9, -7.6], "PBE0-D3(BJ)": [-15.8, -10.2, -6.2], "r²SCAN-D4": [-14.8, -9.3, -5.4], "ωB97M(2)": [-18.4, -12.3, -7.9], "CCSD(T)": [-18.5, -12.3, -8.0]}}}}, "simulated_growth": {"about": "Simulated every 25 °C. Growth is the metal's atoms a nm² in the last cycle, and counts from 0.15. It's unlimited, as in chemical vapour deposition, if it's over 30 or if a dose of the precursor by itself still deposits over a quarter as much after 200 to 1,900 s of it, on the shared steps, which lack any traps or routes that this cycle's add. That deposit may then still be changing, by tenfold or more. What one reactant deposits otherwise is named at about that share, and etching is a net loss of the metal. Such rates assume an endless supply of gas. Self-limited growth needn't be saturated, since the cycle may clear the residues that stop a reactant by itself. A window is where growth is self-limited, the metal's share of the deposit is within 9 at.% of the film's, the precursor doesn't go on depositing with its residues, and no foreign solid is named. One is named only if it's favoured at the end of every dose (in unlimited growth, of the precursor's), among the elements and the incomplete set of compounds, nearly all binary, that were calculated. The face also has to hold over one atom a nm² of each of its foreign elements, even if only in whole ligands, so a solid may be favoured within a window too. Of several, the one that gains most for each of its atoms is named, though another may be more stable. Where the cycles swing, and no solid passes that test in all of them, one that passes it in over half of them is named. All four functionals put every checked deposition from a halide, a carbonyl or RuO4 too far uphill, by about half of its enthalpy's mean size, so a lack of growth, or etching, may be false even where they agree.", "doubt": "As the precursor lands, a ligand already lets go of much of its hold on the metal, so its binding includes that, and its first barriers aren't those of the whole molecule. Whether a search finds such a form is partly chance, and can make similar precursors' binding differ by over 2 eV. The precursor's carbon has no sink in the model's main runs, so any that stays shuts the face, and limits the growth by assumption. A lack of deposition by the precursor alone, or a window's upper end, is therefore no sign that it's stable. In the other limit, if its carbon can also become graphite with no barrier, which may be too easy, the precursor alone first goes on depositing at 450 °C in rev-vdW-DF2. Only bare C atoms and chains become graphite, so any other fragments can jam the face, and delay that by over 100 K. ", "rev-vdW-DF2": {"outcomes": {"50 to 200 °C": "self-limited growth", "225 to 275 °C": "no growth of Cu", "300 to 375 °C": "self-limited growth", "400 to 450 °C": "self-limited growth, with solid C favoured", "475 to 575 °C": "self-limited growth", "600 °C": "no growth of Cu, with solid C favoured", "625 °C": "unlimited growth, with solid C favoured", "650 °C": "no growth of Cu, with solid C favoured"}, "°C": [100, 150, 200, 250, 300, 350, 400], "Cu in a cycle": [1.5, 1.7, 0.18, 0, 2.5, 5.1, 3.9], "Cu from the precursor alone, with no sink for its carbon": [0, 0.023, 0, 0, 0, 0.013, 0], "Cu from the precursor alone, if its residues can form solids, and its carbon graphite, with no barrier": [0, 0.023, 0, 0, 0, 0.013, 0], "where_the_layer_swings_from_cycle_to_cycle_so_that_the_last_ones'_mean_is_given": "450 to 475 and 625 °C", "C left in broken ligands by its first dose": [0.7, 4.1, 11, 17, 17, 14, 13]}, "r²SCAN+rVV10": {"outcomes": {"50 to 75 °C": "no growth of Cu", "100 to 275 °C": "self-limited growth", "300 to 325 °C": "no growth of Cu, with solid C favoured", "350 to 625 °C": "self-limited growth", "650 °C": "self-limited growth, with solid C favoured"}, "°C": [100, 150, 200, 250, 300, 350, 400], "Cu in a cycle": [1.4, 1.6, 1.7, 2.3, 0, 3.1, 3.2], "Cu from the precursor alone, with no sink for its carbon": [0, 0, 0.015, 0, 0, 0, 0.0055], "Cu from the precursor alone, if its residues can form solids, and its carbon graphite, with no barrier": [0, 0, 0.015, 0, 0, 0, 0.0079], "where_the_layer_swings_from_cycle_to_cycle_so_that_the_last_ones'_mean_is_given": "650 °C", "C left in broken ligands by its first dose": [6.8, 13, 16, 13, 17, 17, 16], "at_75_°C_where_the_cycles_give_no_growth": {"left_on_each_nm2": {"acac*": 2.9, "H*": 1.7, "CH3C(O)CHC(CH2)O*": 0.29}, "most_limiting_step": "acac* + H* → Hacac*, in the dose and purge of chd. Its barrier on the bare face is 1.18 eV. Made ten times faster both ways, it raises the growth a few cycles later from 0.072 to 1.4, the most of 12 tried that pile up no residue. Over the last 20 of 200 more cycles the mean growth is 1.4 with that haste, and 0.072 without."}}, "optB88-vdW": {"outcomes": {"50 to 75 °C": "no growth of Cu", "100 to 150 °C": "self-limited growth", "175 to 275 °C": "no growth of Cu", "300 to 375 °C": "self-limited growth", "400 to 425 °C": "self-limited growth, with solid C favoured", "450 to 625 °C": "self-limited growth", "650 °C": "no growth of Cu, with solid C favoured; the precursor by itself deposits more if its residues can form Cu2O"}, "°C": [100, 150, 200, 250, 300, 350, 400], "Cu in a cycle": [1.3, 1.4, 0.026, 0, 0.17, 5.5, 4.3], "Cu from the precursor alone, with no sink for its carbon": [0, 0.022, 0, 0, 0, 0.019, 0.014], "Cu from the precursor alone, if its residues can form solids, and its carbon graphite, with no barrier": [0, 0.022, 0, 0, 0, 0.022, 0.019], "still_changing_in_the_last_cycle": "175 °C", "earlier_cycles_that_did_grow_where_the_last_doesn't,_if_ten_or_more": {"175 °C": 87, "200 °C": 10}, "C left in broken ligands by its first dose": [0.034, 0.45, 4.9, 16, 17, 15, 12], "at_75_°C_where_the_cycles_give_no_growth": {"left_on_each_nm2": {"acac*": 3.2}, "most_limiting_step": "chd* → cyclo[CH2CHCHCHCHCH]* + H*, in the dose and purge of chd. Its barrier on the bare face is 0.84 eV. Made ten times faster both ways, it raises the growth a few cycles later from 0.014 to 1.1, the most of 6 tried that pile up no residue. Over the last 20 of 200 more cycles the mean growth is 1.1 with that haste, and 0.014 without."}}, "RPBE": {"outcomes": {"50 to 650 °C": "no growth of Cu"}, "°C": [100, 150, 200, 250, 300, 350, 400], "Cu in a cycle": [0, 0, 0, 0, 0, 0, 0], "Cu from the precursor alone, with no sink for its carbon": [0, 0, 0, 0, 0, 0, 0], "Cu from the precursor alone, if its residues can form solids, and its carbon graphite, with no barrier": [0, 0, 0, 0, 0, 0, 0], "C left in broken ligands by its first dose": [0, 0, 0, 0, 0, 0, 0], "at_400_°C_where_the_cycles_give_no_growth": {"left_on_each_nm2": {}, "most_limiting_step": "Cu(acac)2* → Cu(acac)* + acac*, in the dose and purge of Cu(acac)2. Its barrier on the bare face is 0.00 eV. Made ten times faster both ways, it raises the growth a few cycles later from 8.5e-08 to 1.4e-07, the most of 24 tried that pile up no residue. Over the last 20 of 200 more cycles the mean growth is 1.4e-07 with that haste, and 8.5e-08 without."}}, "rev-vdW-DF2, if every adsorbate crowds every other": {"50 to 225 °C": "self-limited growth", "250 to 275 °C": "no growth of Cu", "300 to 375 °C": "self-limited growth", "400 °C": "self-limited growth, with solid C favoured", "425 to 650 °C": "self-limited growth"}}, "one_simulated_cycle": {"about": "Cycle 4 of rev-vdW-DF2's simulation at 175 °C, on each nm². Only the largest amounts are given.", "doses": [{"dose": "Cu(acac)2", "gases_given_off_less_taken_up": {"Cu(acac)2(g)": -2.1, "Hacac(g)": 1.9, "CH2CO(g)": 1.7}, "left_after_its_purge": {"CH3C(CH)O*": 1.7, "acac*": 0.41, "CH3C(O)CHC(CH2)O*": 0.21}}, {"dose": "chd", "gases_given_off_less_taken_up": {"chd(g)": -14000, "C6H6(g)": 12000, "H2(g)": 10000, "cyclo[CH2CH2CH2CH2CHCH](g)": 1900, "CH3C(CH2)OH(g)": 1.7, "Hacac(g)": 0.63}, "left_after_its_purge": {}}]}, "simulated_window_up_to_400_°C": {"rev-vdW-DF2": "50 to 200 and 300 to 375 °C", "r²SCAN+rVV10": "100 to 275 and 350 to 400 °C", "optB88-vdW": "100 to 150 and 300 to 375 °C", "RPBE": "none", "agreement": "The functionals disagree on whether there is one.", "rev-vdW-DF2, if every adsorbate crowds every other": "50 to 225 and 300 to 375 °C", "what the precursor's own deposition leaves of each window if its carbon can also become graphite with no barrier": {"rev-vdW-DF2": "50 to 200 and 300 to 375 °C", "r²SCAN+rVV10": "100 to 275 and 350 to 400 °C", "optB88-vdW": "100 to 150 and 300 to 375 °C"}, "caveat": "Within rev-vdW-DF2's window, a long dose of the precursor by itself favours solid C. It might go on decomposing on that solid, which the model can't show, so a real window may end far lower.", "self-limited growth, without the window's other conditions": {"rev-vdW-DF2": "50 to 200 and 300 to 400 °C", "r²SCAN+rVV10": "100 to 275 and 350 to 400 °C", "optB88-vdW": "100 to 150 and 300 to 400 °C", "RPBE": "none"}}}